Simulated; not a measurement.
{"formula": "Ag2MnSbSe4", "space_group": "Pmn2_1", "property": "electric field gradients and quadrupole couplings", "method": {"name": "r²SCAN+rVV10", "program": "dft", "known_error": "In our tests on 74 crystals, none a known magnet or with a U, 83 quadrupole couplings lay typically 10% from the measured ones, but small ones can be far off, and in four salts with nearly degenerate d orbitals Fe's Mössbauer splittings were mostly 1.6 to 3 times too large."}, "notes": ["The gradients are for atoms at rest. Vzz is the tensor's principal value of largest size. A coupling is the size of eQVzz/h, for the isotope's tabulated quadrupole moment Q (Stone, IAEA, INDC(NDS)-0833, 2021). A site's number counts its element's sites in the structure's order.", "Spin–orbit coupling is left out, which can move the gradients at and beside Sb. In our tests it moved some heavy elements' by next to nothing, and Bi's in Bi₂Se₃ by over half.", "The gradients are those of the magnetic state, whose order, uneven filling of the orbitals or slight distortion can give a site a gradient or an asymmetry that the structure's symmetry forbids. Where it makes a site's atoms differ, the largest is given. An NQR line leaves out the hyperfine field of that order, which would split it.", "The remaining notes are on the crystal's structure and ground state.", "r²SCAN+rVV10 can give a metal moments that are too large, or that the real one lacks, and can choose the wrong order."], "caution": "Some of these results are doubtful; see the notes after them.", "structure": {"cell": {"a": 8.571, "b": 7.302, "c": 6.894}, "sites": [["Ag", "4b", 0.2493, 0.1861, 0], ["Mn", "2a", 0, 0.332, 0.5081], ["Sb", "2a", 0, 0.6841, 0.0139], ["Se", "2a", 0, 0.3496, 0.1436], ["Se", "2a", 0, 0.6512, 0.6351], ["Se", "4b", 0.2289, 0.1574, 0.6227]], "relaxed_in": "r²SCAN+rVV10", "starting_structure": "a calculated one from the Alexandria database"}, "values": {"sites": {"Ag": {"Vzz_1e21_V_per_m2": 2.94, "asymmetry": 0.89}, "Mn": {"Vzz_1e21_V_per_m2": 0.71, "asymmetry": 0.17, "isotope": "55Mn", "quadrupole_coupling_size_MHz": 5.65, "highest_NQR_line_MHz": 1.69}, "Sb": {"Vzz_1e21_V_per_m2": 1.39, "asymmetry": 0.12, "Vzz_axis": "along c (towards a neighbouring Se)", "isotope": "121Sb", "quadrupole_coupling_size_MHz": 18.3, "highest_NQR_line_MHz": 5.46}, "Se1": {"Vzz_1e21_V_per_m2": 28.5, "asymmetry": 0.09}, "Se2": {"Vzz_1e21_V_per_m2": 29.0, "asymmetry": 0.03}, "Se3": {"Vzz_1e21_V_per_m2": 25.2, "asymmetry": 0.04}}}, "ground_state": {"method": "r²SCAN+rVV10", "program": "dft", "energy_above_hull_meV_per_atom": 106, "magnetic_order": "ferromagnetic"}, "notes_on_the_results": {"notes": ["Among the atoms of Sb, Vzz lies along 2 different directions.", "By Löwdin's projections, Sb's p orbital along the axis of Vzz holds 0.82 electrons, and the two across it 0.84 each on average. These counts move charge from anions to cations, so they compare only between sites with like neighbours, and to about 0.03 electron. In our tests an imbalance of under 0.2 electron followed the gradient poorly.", "At Ag, Mn, Se1, Se2 and Se3, a coarser mesh of k-points may change the gradient by up to a quarter, or by 0.04 × 10²¹ V/m² where it is small.", "Where the asymmetry is near 1, Vzz's sign and axis say little.", "The remaining notes are on the crystal's structure and ground state.", "The ground state's bands, in r²SCAN+rVV10, touch or overlap only slightly, and that functional can close a real gap."]}, "run_times": {"this_property": ["r²SCAN+rVV10 single point with electric field gradients, 2 runs (16 atoms, spin-polarised): 2.1 min (200 k-points) and 4.3 min (480 k-points) on 16 vCPUs (AMD EPYC).", "r²SCAN+rVV10 single point (16 atoms, 216 k-points, spin-polarised): 2.2 min on 16 vCPUs (AMD EPYC).", "Together these used 2.3 vCPU-hours."]}}